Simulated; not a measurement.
{"formula": "YSc2MgRh4", "space_group": "R-3m", "property": "Bader charges", "method": {"name": "r²SCAN, with Bader's analysis of the density", "program": "our DFT code", "known_error": "In our tests on over 100 crystals, our DFT code's and VASP's mean charges of an element differed by 0.01 e in the median, and by about 0.3 e at most, in perchlorates, where our DFT code's match a calculation with all the electrons."}, "notes": ["Sites are numbered by element in the order of the structure's list, and are given only where an element's atoms differ by 0.05 e or more.", "A Bader charge is not an oxidation state: in a salt it's usually smaller, and in an alloy it also counts how the atoms share the space.", "Our own script averages the atoms' charges, and gives any maximum of the density on a bond between two like atoms of a non-metal or metalloid to those atoms.", "Electrons between the atoms, as in an electride, count as an atom's unless the density has a maximum there."], "structure": {"cell": {"a": 4.569, "c": 22.461}, "sites": [["Y", "3a", 0, 0, 0], ["Sc", "6c", 0, 0, 0.2434], ["Mg", "3b", 0, 0, 0.5], ["Rh", "6c", 0, 0, 0.126], ["Rh", "6c", 0, 0, 0.3779]], "relaxed_in": "r²SCAN", "starting_structure": "a calculated one from the Alexandria database"}, "values": {"mean_charges_e": {"Y": 1.58, "Sc": 1.57, "Mg": 1.57, "Rh": -1.57}, "charges_of_unlike_sites_e": {"Rh1": -1.61, "Rh2": -1.54}, "mean_basin_volumes_Å3": {"Y": 13.4, "Sc": 10.3, "Mg": 5.4, "Rh": 24.0}}, "ground_state": {"method": "r²SCAN", "program": "our DFT code", "energy_above_hull_meV_per_atom": 27, "magnetic_order": "none"}, "run_times": {"this_property": ["Our DFT code, r²SCAN single point with Bader charges (8 atoms, 864 k-points): 22 s on 4 vCPUs (AMD EPYC)."]}}